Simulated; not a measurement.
{"formula": "Ni2MnV3(PO4)6", "space_group": "P1", "property": "effective masses", "method": {"name": "r²SCAN+U without spin–orbit coupling or phonons, as the bare bands' conductivity masses, averaged over each edge's carriers at 300 K", "program": "The DFT code and BoltzTraP2 26.3.1"}, "notes": ["A carrier's mass is the harmonic mean over directions.", "The distance to the next band is the least at one k-point, among the states within 0.1 eV of the edge.", "A density-of-states mass is that of one band with both spins which would hold as many carriers.", "The moments are held in their order, which a real crystal may have lost at 300 K. Another order, even of nearly the same energy, can halve or double a heavy mass.", "Values are capped at 50 mₑ. A heavier mass is only rough, and the interpolation's noise can make it far too light.", "These masses can depend strongly on the U, and with the same U two codes differed by a quarter in one of our tests. Real carriers in such a crystal may hop as small polarons, which are left out.", "Coordinates of k are in the reciprocal axes of the conventional cell.", "The remaining notes are on the crystal's structure and ground state.", "In our tests on oxides, the gap in r²SCAN with a U missed measured ones by 0.5 eV on average, and was about as often too wide as too narrow.", "r²SCAN+U can choose the wrong magnetic order, or give one to a crystal that really has none.", "With a U, an order of the d orbitals can distort a crystal far more than it really does."], "caution": "Some of these results are doubtful; see the notes after them.", "structure": {"cell": {"a": 8.284, "b": 8.35, "c": 8.459, "alpha": 60.62, "beta": 61.43, "gamma": 61.52}, "sites": [["Ni", "1a", 0, 0, 0], ["Ni", "1a", 0.4979, 0.5035, 0.4989], ["Mn", "1a", 0.1364, 0.1446, 0.1429], ["V", "1a", 0.3559, 0.3582, 0.3557], ["V", "1a", 0.6414, 0.6473, 0.6412], ["V", "1a", 0.8573, 0.8629, 0.8588], ["P", "1a", 0.0469, 0.752, 0.4568], ["P", "1a", 0.2499, 0.5423, 0.9567], ["P", "1a", 0.4545, 0.0435, 0.7456], ["P", "1a", 0.5402, 0.9598, 0.2478], ["P", "1a", 0.7508, 0.4573, 0.0416], ["P", "1a", 0.9503, 0.254, 0.5455], ["O", "1a", 0.0125, 0.81, 0.6148], ["O", "1a", 0.0555, 0.9156, 0.2582], ["O", "1a", 0.09, 0.7401, 0.9476], ["O", "1a", 0.1158, 0.3262, 0.4944], ["O", "1a", 0.1854, 0.3824, 0.9929], ["O", "1a", 0.2478, 0.5902, 0.4328], ["O", "1a", 0.2581, 0.0463, 0.8976], ["O", "1a", 0.3226, 0.4966, 0.1147], ["O", "1a", 0.3828, 0.9959, 0.181], ["O", "1a", 0.4095, 0.5639, 0.7578], ["O", "1a", 0.441, 0.244, 0.5824], ["O", "1a", 0.4924, 0.1189, 0.3203], ["O", "1a", 0.5105, 0.8839, 0.6681], ["O", "1a", 0.5562, 0.7598, 0.4121], ["O", "1a", 0.588, 0.4365, 0.2395], ["O", "1a", 0.6124, 0.0042, 0.8138], ["O", "1a", 0.6806, 0.5055, 0.8811], ["O", "1a", 0.7392, 0.9505, 0.0921], ["O", "1a", 0.751, 0.4179, 0.5672], ["O", "1a", 0.8148, 0.6148, 0.0094], ["O", "1a", 0.8871, 0.6805, 0.4973], ["O", "1a", 0.9103, 0.2582, 0.0527], ["O", "1a", 0.9441, 0.0953, 0.7441], ["O", "1a", 0.978, 0.1912, 0.395]], "relaxed_in": "r²SCAN+U (U = 2.4 eV on Ni, 1.7 eV on Mn and 1 eV on V)", "starting_structure": "a calculated one from the Materials Project"}, "values": {"electron_mass_mₑ": 15, "electron_masses_by_direction_mₑ": {"at 13° from [01−1]": 8.8, "at 17° from the normal to the bc plane": 17, "at 10° from [011]": 35}, "electron_density_of_states_mass_mₑ": 8.0, "effective_density_of_conduction_states_at_300_K_per_cm3": 5.7e+20, "conduction_bottom_at": "near k = (0.58, 0.38, 0.46)", "distance_to_the_next_conduction_band_of_its_spin_eV": 0.01, "distance_to_the_conduction_bottom_of_the_other_spin_eV": 0.95, "hole_mass_mₑ": 17, "hole_masses_by_direction_mₑ": {"at 14° from c": 7.3, "at 18° from [10−1]": 30, "at 3° from the normal to the ac plane": "over 50"}, "hole_density_of_states_mass_mₑ": 7.8, "effective_density_of_valence_states_at_300_K_per_cm3": 5.5e+20, "valence_top_at": "zone-boundary point k = (0.5, 0.5, 0.5)", "distance_to_the_next_valence_band_of_its_spin_eV": 0.11, "distance_to_the_valence_top_of_the_other_spin_eV": 1.69}, "ground_state": {"method": "r²SCAN+U", "program": "dft", "energy_above_hull_meV_per_atom": 35, "magnetic_order": "ferromagnetic", "kind_of_order_is_decided_in_this_method": false}, "notes_on_the_results": {"notes": ["The valence band comes within 0.02 eV of its top at a point near k = (0.58, 0.38, 0.46) too.", "Holes, whose edge lies at the zone-boundary point k = (0.5, 0.5, 0.5): 7.31 mₑ at 14° from c, 29.9 at 18° from [10−1] and 100 at 3° from the normal to the ac plane, with a harmonic mean of 16.7. Their band comes within 0.02 eV of that edge at a point near k = (0.58, 0.38, 0.46), where the gap counts as direct. Their density-of-states mass, that of one band with both spins which would hold as many carriers as all their valleys do, is 7.83 mₑ. At the edge's own wavevector, the next band of its spin lies 0.26 eV lower. Among the states within 0.1 eV of the edge, that vertical distance falls to about 0.11 eV. The other spin's edge lies about 1.69 eV lower.", "HSE06 puts the conduction bottom at zone-boundary point k = (0, 0.5, 0.5), so the electrons' masses may differ from these.", "The gap of these bands, 0.36 eV, is well under HSE06's, 1.60, but HSE06 can overstate the gaps of such compounds, so either may be the nearer.", "The real crystal may be a metal, without these band edges.", "The remaining notes are on the crystal's structure and ground state.", "The crystal's relaxation began in space group R3 with 36 atoms in the primitive cell, and didn't keep that symmetry.", "The magnetic order is undecided, since the lowest states are too close to rank with confidence."], "on_the_method": {"known_error": "We have no test on magnets or on bands as narrow as its electrons' and holes', whose masses depend strongly on the functional and the U, and whose real carriers often hop as small polarons."}}, "run_times": {"this_property": ["r²SCAN+U single point with band energies, 5 runs (36 atoms, 180 k-points, spin-polarised): from 2.7 min (bands at 1 k-point) to 8.3 min (bands at 320 k-points) on 16 vCPUs (AMD EPYC), summing to 27 min.", "BoltzTraP2, band interpolation and Boltzmann transport (36 atoms, 7 bands, 324 irreducible k-points): 3 s on 4 vCPUs (AMD EPYC).", "Together these used 7.1 vCPU-hours."]}}